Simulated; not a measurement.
{"formula": "HfMo2O8", "space_group": "P-31c", "property": "phonon spectrum", "method": {"name": "harmonic phonons by finite displacements in r²SCAN+rVV10", "program": "Our DFT code for the forces and phonopy 4.13 for the interpolation, with our own scripts for the force constants and sums", "known_error": "In our tests of r²SCAN, 11 of 136 crystals with a measured structure had an imaginary mode, and in 7 crystals whose lowest mode was at 20i to 73i cm⁻¹, VASP's lay within 9 cm⁻¹ of it."}, "notes": ["The force constants are from frozen waves at 4 distinct wavevectors, on a superlattice that is at least 20 Å across.", "The LO–TO splitting is from Born charges and ε∞ found by perturbation theory in our DFT code with r²SCAN.", "The zone's boundary is listed only where a wave doubles the cell.", "The dispersion's lines are in the reciprocal axes of the conventional cell, and run from Γ up to the wave that doubles the primitive cell. A point with * is interpolated, which is least sure for the lowest branches, and can make a real mode imaginary. At ζ = 0 the longitudinal modes have their shift for that direction. Only the lowest and the highest modes are listed, and … stands for the rest.", "A negative frequency is an imaginary one.", "The values leave out spin–orbit coupling.", "The remaining notes are on the crystal's structure and ground state.", "A real form can lie above another if it is made at high pressure or temperature. DFT can also misrank two forms, as r²SCAN puts rutile above anatase, and hcp Co above bcc.", "In a wide-gap oxide of Ti, V, Nb, Ta, Mo or W, the gap in r²SCAN+rVV10 is typically 0 to 15% below the measured edge of absorption, by our tests."], "caution": "Some of these results are doubtful; see the notes after them.", "structure": {"cell": {"a": 10.069, "c": 11.401}, "sites": [["Hf", "2b", 0, 0, 0], ["Hf", "4f", "1/3", "2/3", 0.0296], ["Mo", "12i", 0.0166, 0.3429, 0.6529], ["O", "12i", 0.0052, 0.1693, 0.1047], ["O", "12i", 0.0514, 0.3643, 0.8001], ["O", "12i", 0.1634, 0.4966, 0.1307], ["O", "12i", 0.1618, 0.5008, 0.5721]], "relaxed_in": "r²SCAN+rVV10", "starting_structure": "a calculated one from the Materials Project"}, "values": {"has_imaginary_modes": true, "most_imaginary_frequency_cm-1": -18, "most_imaginary_at": "Γ", "highest_frequency_cm-1": 1032, "optical_frequencies_at_gamma_cm-1": [-18, 40, 40, 51, 53, 55, 55, 55, 56, 64, 64, 79, 79, 82, 82, 86, 86, 89, 89, 98, 98, 99, 100, 100, 104, 108, 108, 110, 110, 112, 112, 115, 124, 124, 128, 140, 140, 148, 150, 150, 156, 156, 156, 158, 158, 159, 159, 162, 162, 163, 166, 168, 168, 168, 172, 175, 177, 177, 179, 179, 182, 184, 190, 190, 193, 193, 194, 194, 199, 202, 202, 208, 212, 212, 213, 213, 214, 214, 220, 220, 221, 221, 225, 225, 226, 226, 226, 267, 267, 267, 269, 269, 269, 272, 272, 277, 277, 278, 279, 282, 282, 286, 289, 298, 299, 299, 308, 309, 309, 309, 312, 314, 314, 314, 316, 316, 330, 330, 331, 331, 336, 336, 340, 343, 347, 347, 352, 354, 354, 359, 359, 359, 359, 359, 363, 373, 375, 375, 375, 381, 381, 385, 385, 388, 388, 405, 420, 765, 765, 765, 767, 767, 773, 777, 777, 779, 779, 779, 780, 780, 784, 784, 784, 790, 790, 792, 792, 879, 898, 898, 898, 898, 928, 928, 928, 928, 948, 955, 986, 989, 989, 989, 989, 997, 998, 998, 998, 998, 1007, 1012, 1012, 1022, 1024, 1028, 1031], "frequencies_at_zone_boundary_cm-1": {"A": [22, 22, 26, 26, 26, 26, 34, 34, 61, 61, 61, 61, 63, 63, 77, 77, 77, 77, 85, 85, 85, 85, 104, 104, 105, 105, 105, 105, 109, 109, 112, 112, 112, 112, 124, 124, 130, 130, 130, 130, 152, 152, 152, 152, 156, 156, 159, 159, 160, 160, 160, 160, 163, 163, 165, 165, 172, 172, 172, 172, 179, 179, 187, 187, 189, 189, 189, 189, 194, 194, 194, 194, 198, 198, 210, 210, 214, 214, 214, 214, 220, 220, 220, 220, 225, 225, 225, 225, 227, 227, 269, 269, 272, 272, 272, 272, 272, 272, 278, 278, 278, 278, 283, 283, 283, 283, 299, 299, 308, 308, 315, 315, 316, 316, 316, 316, 323, 323, 323, 323, 327, 327, 330, 330, 330, 330, 343, 343, 350, 350, 350, 350, 358, 358, 359, 359, 359, 359, 378, 378, 378, 378, 387, 387, 387, 387, 389, 389, 410, 410, 766, 766, 766, 766, 771, 771, 778, 778, 778, 778, 780, 780, 782, 782, 782, 782, 791, 791, 791, 791, 898, 898, 898, 898, 928, 928, 928, 928, 951, 951, 983, 983, 989, 989, 989, 989, 998, 998, 998, 998, 1003, 1003, 1019, 1019, 1021, 1021, 1031, 1031], "L": [26, 26, 33, 33, 47, 47, 53, 53, 54, 54, 57, 57, 67, 67, 72, 72, 76, 76, 78, 78, 86, 86, 91, 91, 92, 92, 98, 98, 106, 106, 112, 112, 115, 115, 125, 125, 140, 140, 142, 142, 145, 145, 147, 147, 153, 153, 156, 156, 163, 163, 167, 167, 168, 168, 170, 170, 176, 176, 179, 179, 181, 181, 185, 185, 188, 188, 191, 191, 195, 195, 197, 197, 202, 202, 203, 203, 208, 208, 212, 212, 215, 215, 217, 217, 219, 219, 229, 229, 230, 230, 269, 269, 270, 270, 271, 271, 274, 274, 282, 282, 284, 284, 286, 286, 288, 288, 297, 297, 303, 303, 311, 311, 314, 314, 318, 318, 320, 320, 326, 326, 329, 329, 330, 330, 335, 335, 339, 339, 342, 342, 350, 350, 356, 356, 361, 361, 366, 366, 373, 373, 378, 378, 384, 384, 390, 390, 401, 401, 402, 402, 767, 767, 767, 767, 768, 768, 774, 774, 781, 781, 783, 783, 789, 789, 790, 790, 795, 795, 857, 857, 866, 866, 895, 895, 920, 920, 934, 934, 946, 946, 984, 984, 989, 989, 989, 989, 998, 998, 999, 999, 1002, 1002, 1019, 1019, 1022, 1022, 1030, 1030], "M": [32, 32, 36, 39, 40, 45, 48, 52, 52, 56, 59, 61, 63, 66, 71, 73, 73, 73, 79, 79, 82, 82, 83, 87, 95, 97, 97, 97, 107, 109, 114, 118, 119, 120, 122, 127, 134, 140, 143, 144, 144, 146, 149, 150, 150, 154, 158, 159, 160, 162, 164, 166, 166, 167, 168, 171, 172, 176, 178, 179, 180, 183, 186, 189, 189, 191, 192, 193, 194, 196, 196, 197, 199, 199, 206, 206, 206, 207, 209, 211, 211, 213, 216, 218, 221, 223, 224, 229, 235, 241, 265, 269, 270, 271, 272, 274, 274, 278, 278, 279, 282, 283, 284, 286, 286, 294, 295, 296, 297, 305, 307, 308, 312, 316, 317, 317, 319, 323, 326, 326, 329, 331, 332, 333, 336, 337, 338, 340, 342, 349, 350, 352, 356, 356, 359, 363, 365, 367, 372, 374, 375, 379, 384, 384, 392, 393, 398, 398, 399, 406, 765, 767, 767, 767, 770, 770, 771, 777, 778, 782, 784, 786, 788, 789, 789, 790, 794, 797, 840, 841, 887, 891, 895, 902, 921, 922, 933, 933, 946, 946, 982, 984, 987, 988, 989, 990, 996, 997, 998, 1000, 1002, 1003, 1018, 1020, 1020, 1026, 1027, 1029]}, "dispersion_cm-1": {"(ζ, 0, 0)": {"ζ = 0": [-18, 0, 0, 0, 40, 40, 51, 53, 55, 55, 55, 56, 64, 64, 79, 79, 82, 82, 86, 86, 89, 89, 98, 98, "…", 1013, 1022, 1024, 1028, 1031], "ζ = 1/4*": [13, 17, 24, 37, 42, 47, 47, 50, 51, 54, 58, 63, 65, 67, 74, "…", 1016, 1023, 1023, 1027, 1030], "ζ = 1/2": [32, 32, 36, 39, 40, 45, 48, 52, 52, 56, 59, 61, 63, 66, 71, 73, "…", 1020, 1021, 1026, 1027, 1029]}, "(ζ, ζ, 0)": {"ζ = 0": [-18, 0, 0, 0, 40, 40, 51, 53, 55, 55, 55, 56, 64, 64, 79, 79, 82, 82, 86, 86, 89, 89, 98, 98, "…", 1013, 1022, 1024, 1028, 1031], "ζ = 1/3*": [33, 33, 36, 36, 42, 42, 45, 45, 46, 51, 53, 53, 64, 64, 67, 74, 74, 82, 82, 82, 83, 85, 87, 87, "…", 1001, 1002, 1002, 1020, 1020, 1020, 1026, 1028, 1028], "ζ = 1/2": [32, 32, 36, 39, 40, 45, 48, 52, 52, 56, 59, 61, 63, 66, 71, 73, "…", 1020, 1021, 1026, 1027, 1029]}, "(0, 0, ζ)": {"ζ = 0": [-18, 0, 0, 0, 40, 40, 52, 53, 55, 55, 55, 56, 64, 64, 79, 79, 82, 82, 86, 86, 89, 89, 98, 98, 99, "…", 1013, 1022, 1024, 1028, 1028, 1031], "ζ = 1/4*": [-12, 13, 13, 17, 36, 36, 40, 47, 57, 57, 58, 62, 63, 63, 77, 77, 80, 80, 84, 84, 88, 88, 101, 101, "…", 1021, 1022, 1025, 1030, 1032], "ζ = 1/2": [22, 22, 26, 26, 26, 26, 34, 34, 61, 61, 61, 61, 63, 63, 77, 77, 77, 77, 85, 85, 85, 85, 104, 104, 105, 105, 105, 105, 109, 109, 111, 111, 111, 111, 124, 124, 130, 130, 130, 130, 152, 152, 152, 152, 156, 156, "…", 998, 998, 998, 998, 1003, 1003, 1019, 1019, 1021, 1021, 1031, 1031]}}, "density_of_states": {"bin_width_cm-1": 100, "percent_of_modes": [13, 23, 18, 20, 1, 0, 0, 9, 3, 8, 4], "percent_imaginary": "<0.1"}, "mean_frequency_cm-1": null, "zero_point_energy_meV_per_atom": null, "vibrational_entropy_J_per_K_mol_atoms": null, "isochoric_heat_capacity_J_per_K_mol_atoms": null}, "ground_state": {"method": "r²SCAN+rVV10", "program": "our DFT code", "energy_above_hull_meV_per_atom": 22, "magnetic_order": "none"}, "notes_on_the_results": {"notes": ["There are imaginary modes at 1 of the 4 wavevectors that were calculated. The lowest calculated mode is 18i cm⁻¹ at Γ. It has 45% of its kinetic energy on O, 41% on Hf and 14% on Mo. O moves furthest. So the crystal would probably distort at 0 K, unless zero-point motion prevents it. Heat can make such a structure stable, which harmonic phonons can't show.", "The optical frequencies at Γ are without the shift of the longitudinal modes, which takes none above the highest.", "The sums over the modes don't count as values, since they need every mode to be real. With every imaginary mode taken as a real one of the same size, the sums over the zone give a mean frequency of 381 cm⁻¹, a zero-point energy of 70.8 meV per atom, and at 298 K an entropy of 22.7 and a heat capacity of 18.6 J/(K·mol of atoms). The lowest gap in the spectrum runs from 248 to 265 cm⁻¹.", "The remaining notes are on the crystal's structure and ground state.", "The crystal lies 22 meV per atom above another structure of this formula, one from the Materials Project in space group C2/c."]}, "run_times": {"this_property": ["Our DFT code, r²SCAN+rVV10 single point, 153 runs: from 34 s (66 atoms, 24 k-points) to 5.8 min (132 atoms, 12 k-points) on 16 vCPUs, summing to 4.6 h.", "Our DFT code, r²SCAN DFPT permittivity and Born charges with their ground state (66 atoms, 12 k-points, further k-points of its own for the field's response): 2.4 min on 16 vCPUs (AMD EPYC).", "phonopy, phonon spectrum and thermal properties from given force constants (66 atoms): 52 s on 4 vCPUs (Intel Xeon).", "phonopy, phonon density of states from given force constants (66 atoms): 6 s on 4 vCPUs (Intel Xeon).", "phonopy, phonon dispersion from given force constants (66 atoms): 4 s on 4 vCPUs (Intel Xeon).", "Together these used 74 vCPU-hours."]}}